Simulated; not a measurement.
{"formula": "CaO", "space_group": "Fm-3m", "property": "an insulator's gap by self-consistent GW, with excitons in the screening", "method": {"name": "QSGW with the vertex, starting from the crystal as relaxed in r²SCAN", "program": "VASP 6.6.1; our DFT code", "as_run": ["QSGW with the vertex, by VASP on top of our DFT code's G₀W₀, on the structure that r²SCAN relaxed in our DFT code, without spin–orbit coupling or phonons. Starting from HSE06, the levels and orbitals are iterated in both G and the screening, first plainly and then with the attraction between electrons and holes in the screening."], "by_quantity": ["band gap, least direct gap: QSGW with the vertex"], "in_general": "Quasiparticle self-consistent GW, with a vertex that adds the attraction between electrons and holes to its screening, and so removes most of plain QSGW's excess. A like method missed measured gaps by 0.3 eV on average over 101 crystals (Großmann and colleagues, 2025). Spin–orbit coupling and phonons, which both narrow gaps, are left out. Our DFT code calculates the first step and VASP the further cycles. Our own scripts extrapolate the first step in plane waves and k-points, add the cycles' change, corrected for their coarse mesh, and interpolate onto denser bands.", "caveats": ["The vertex's step is from 64 k-points, with 7 filled bands and 22 empty ones. The numerical error is about ±0.20 eV, its largest part from the vertex's bands and cycles."]}, "notes": ["QSGW with the vertex, by VASP on top of our DFT code's G₀W₀, on the structure that r²SCAN relaxed in our DFT code, without spin–orbit coupling or phonons. Starting from HSE06, the levels and orbitals are iterated in both G and the screening, first plainly and then with the attraction between electrons and holes in the screening.", "The attraction between electrons and holes makes the electrons screen more strongly, and that is what narrows the gap."], "values": {"band_gap_by_QSGW_with_the_vertex_in_eV": 7.35, "least_direct_gap_by_QSGW_with_the_vertex_in_eV": 7.77}, "structure": {"cell": {"a": 4.795}, "sites": [["Ca", "4a", 0, 0, 0], ["O", "4b", 0.5, 0.5, 0.5]], "relaxed_in": "r²SCAN", "starting_structure": "a measured one from the Crystallography Open Database"}, "notes_on_the_results": {"notes": ["Band gap by QSGW with the vertex: 7.35 eV, indirect, from Γ to X. The least direct gap is 7.77 eV, at X.", "Between the two edge states HSE06 gives a gap of 5.31 eV, one step of GW from it gives 6.88, QSGW gives 8.07 and QSGW with the vertex gives 7.35."], "on_the_method": {"uncertainty_of_the_calculation": {"band gap": "0.2 eV"}}}, "run_times": {"this_calculation": ["Our DFT code, G₀W₀@HSE06 quasiparticle energies with their ground state, 2 runs (2 atoms, 71 bands, 100 eV screening cutoff): 20 s (4×4×4 k-mesh) and 65 s (6×6×6 k-mesh) on 4 vCPUs (Intel Xeon).", "Our DFT code, G₀W₀@r²SCAN quasiparticle energies with their ground state, 4 runs (2 atoms, 16 k-points): from 1 s (71 bands, 100 eV screening cutoff) to 34 s (928 bands, 600 eV screening cutoff) on 4 vCPUs (Intel Xeon), summing to 70 s.", "Our DFT code, r²SCAN single point with band energies (2 atoms, 7×7×7 k-mesh, bands at 13 k-points): 2 s on 4 vCPUs (Intel Xeon)."]}}